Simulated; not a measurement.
{"formula": "MnPtCuZn", "space_group": "F-43m", "property": "magnetic ground state among collinear orders", "method": {"name": "r²SCAN", "program": "dft", "known_error": "On metals of V to Ni other than oxides and halides in our tests, it told rightly whether a magnet has a net moment or is an antiferromagnet in 82 of 96, made strong magnets' net moments 14% too large on average, and gave moments to 13 of 22 that have no magnetic order. Its competing phases and elements may have used any of our builds. Put on one zero, their energies agreed within 0.13 meV per atom in nine of ten, but about one magnetic run in fifty ended in another state."}, "notes": ["The moments are spins alone, and a site's is that within a sphere whose radius is about 0.4 of its atom's shortest bond.", "The values with spin–orbit coupling rest on a further run, with no atom moved and the spins started along c. All the others leave it out.", "Plain r²SCAN's moments in the antiferromagnetic metals that we tested were about right where the measured ones are large, but 1 to 2 μB too high where those are about 2 μB or less. Plain r²SCAN also gives moments, small or large, to many metals that have no magnetic order."], "caution": "Some of these results are doubtful; see the notes after them.", "values": {"magnetic_order": "antiferromagnetic", "kind_of_order_is_decided_in_this_method": true, "net_moment_μB_per_formula_unit": 0.0, "site_moments_μB": {"Mn": [3.95, -3.95], "Pt": [0.13, -0.13]}, "with_spin_orbit": {"sizes_of_spin_moments_μB": {"Mn": 3.94}}, "without_it_on_the_same_k_points": {"sizes_of_spin_moments_μB": {"Mn": 3.95}}, "list_of_orders": [{"order": "the ground state's order (spins opposed in half of the Mn–Mn pairs at 4.28 Å and all at 6.05 Å)", "energy_meV_per_magnetic_atom": -39}, {"order": "spins opposed in 2/3 of the Mn–Mn pairs at 4.28 Å and 1/3 at 6.05 Å", "energy_meV_per_magnetic_atom": -33}, {"order": "spins opposed in 2/3 of the Mn–Mn pairs at 4.28 Å and none at 6.05 Å", "energy_meV_per_magnetic_atom": -14.4}, {"order": "parallel spins", "energy_meV_per_magnetic_atom": 0}]}, "structure": {"cell": {"a": 6.049}, "sites": [["Mn", "4a", 0, 0, 0], ["Pt", "4c", 0.25, 0.25, 0.25], ["Cu", "4d", 0.75, 0.75, 0.75], ["Zn", "4b", 0.5, 0.5, 0.5]], "relaxed_in": "r²SCAN", "starting_structure": "a calculated one from the Open Quantum Materials Database"}, "ground_state": {"method": "r²SCAN", "program": "dft", "energy_above_hull_meV_per_atom": 45}, "notes_on_the_results": {"notes": ["By their coarse meshes of k-points, the list's energies can be several meV off.", "Spins are opposed in half of the Mn–Mn pairs at 4.28 Å and in all at 6.05 Å. The spins form alternating (111) layers, 3.5 Å apart.", "This is the lowest state found from four collinear starts. The list's distances and energies, per Mn, are from rougher runs with fewer k-points, on the structure relaxed from parallel spins. With the two compared states relaxed and with the full k-points, this state lies 37 meV per Mn below parallel spins.", "In its magnetic order, a distortion shifts atoms by up to 0.02 Å, which is averaged out in the structure that is given."]}}